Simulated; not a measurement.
{"formula": "CoNiRh4Ga2", "space_group": "P4/mmm", "property": "magnetocrystalline anisotropy and orbital moments", "method": {"name": "r²SCAN with spin–orbit coupling, in the projected form, by second variation, summed by tetrahedra", "program": "dft", "known_error": "On 20 ferromagnetic metals in our tests, given their measured structures and orders, it had the measured easy direction for 16 and the anisotropy constant within a factor of two for 10, but another order can reverse its sign. r²SCAN has no unique form for spins that can tilt. On 60 random magnets with small cells, in the DFT code but with smearing, older PAW data and coarser k-meshes, the spin–orbit part in its multicollinear form, which we trust less, differed from the projected form's by a median of 21%, and had the other sign for 6. In the projected form, second variation came within 10% of self-consistent runs for 56 of the 58 of those that had both."}, "notes": ["The anisotropy field is 2K/M, the magnetic hardness is √(K/μ₀M²), and the bound on the energy product is for a coercivity as large as that field.", "The anisotropy is for 0 K, and includes the dipolar energy. We haven't tested the orbital moments against measurements.", "An element's sites are numbered as they come in the structure.", "The remaining notes are on the crystal's structure and ground state.", "r²SCAN puts the magnetic metals Cr, Fe and Co too low in energy beside many of their compounds, so one that has been made can seem unstable, most of all where that element is among its competing phases.", "r²SCAN can give a metal moments that are too large, or that the real one lacks, and can choose the wrong order."], "structure": {"cell": {"a": 4.199, "c": 5.928}, "sites": [["Co", "1a", 0, 0, 0], ["Ni", "1d", 0.5, 0.5, 0.5], ["Rh", "4i", 0, 0.5, 0.2528], ["Ga", "1b", 0, 0, 0.5], ["Ga", "1c", 0.5, 0.5, 0]], "relaxed_in": "r²SCAN", "starting_structure": "a calculated one from the Open Quantum Materials Database"}, "values": {"anisotropy_constant_MJ_per_m3": 0.3, "anisotropy_energy_meV_per_magnetic_atom": 0.099, "easy_axis": "c", "direction_is_clear_of_the_k_point_error": true, "anisotropy_field_T": 1.4, "magnetic_hardness_parameter": 1.1, "bound_on_the_energy_product_kJ_per_m3": 62, "spin_magnetisation_T": 0.56, "orbital_moments_μB": {"spins along c": {"Co": 0.103, "Ni": 0.085, "Rh": 0.026}, "spins along a": {"Co": 0.102, "Ni": 0.091, "Rh": 0.023}}}, "ground_state": {"method": "r²SCAN", "program": "dft", "energy_above_hull_meV_per_atom": 12, "magnetic_order": "ferromagnetic"}, "notes_on_the_results": {"notes": ["Spin–orbit coupling is added to the collinear state by second variation. In r²SCAN the spin moments within atomic spheres are Co 2.09, Ni 1.19, Rh 0.52, Ga2 −0.03 μB. The magnetic atoms are taken to be those of Co and Ni.", "The easy axis is c. Spins at right angles to it, along a, cost 0.099 meV per magnetic atom more, so K = 0.303 MJ/m³, to within about 0.074 from the k-points and how they are summed.", "In meV per magnetic atom, the energy along a less that along c is made of +0.051 from spin–orbit coupling in second variation with smearing, +0.048 from removing the smearing and −0.001 from the dipolar fields between the atoms (without a sample's shape). Half the change in each element's spin–orbit energy is Co −0.015, Ni −0.032, Rh +0.103, Ga −0.001. That splits what two elements cause together equally between them, and would add up to the first part if second order were exact. The shares leave out what removing the smearing adds, so they are at best a rough guide to which element causes the anisotropy.", "Orbital moments are means over a site's atoms, projected on orthogonalised (Löwdin) atomic orbitals, in second variation, and positive where parallel to the atom's spin.", "The dipolar part is summed over the spin density of the run without spin–orbit coupling. It leaves out each atom's field on itself, taking an atom to be all the points that lie nearest to it. With touching spheres as the atoms, it would be +0.000 meV per magnetic atom, in place of −0.001.", "In its projected form, r²SCAN sees the spin density only along the direction that is being tested, so a tilt of the spins away from that direction has no exchange field.", "The finest k-mesh has 15,309 points. The directions' energies are summed on it by tetrahedra, which have no smearing but converge more slowly with the k-mesh. The density, the spin and orbital moments and the elements' shares have a Gaussian smearing of 0.1 eV. The PAW data and the cutoff, of 561 eV, are the defaults of the DFT code."]}, "run_times": {"this_property": ["r²SCAN single point (8 atoms, 567 k-points, spin-polarised): 56 s on 4 vCPUs (Intel Xeon).", "NumPy and SciPy, dipolar sum over the spin density: 7 s on 4 vCPUs (Intel Xeon).", "r²SCAN single point with force-theorem magnetic anisotropy, continued from the converged state, 2 runs (8 atoms, 567 k-points, spin-polarised): 7.4 min (4,536-point k-mesh for the non-self-consistent bands) and 47 min (15,309-point k-mesh for the non-self-consistent bands) on 4 vCPUs (Intel Xeon).", "Together these used 3.7 vCPU-hours."]}}